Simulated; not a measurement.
{"formula": "YCo3Si7", "space_group": "R-3c", "property": "orbital make-up of the electronic states", "method": {"name": "r²SCAN, with Löwdin's projections of the states", "program": "our DFT code", "known_error": "In our tests on 61 crystals, our DFT code and VASP agreed within 0.05 eV on a centre and 1 point on a share nine times in ten, but another choice of orbitals often changes a share by 10 to 60% of itself, and typically moves a centre by 0.1 eV, or by 0.3 for an early metal's d and 0.7 for a metal's p."}, "notes": ["Our DFT code projects the states on free atoms' orbitals, made orthogonal by Löwdin's method, and our own script averages over energy, so counts and shares are approximate.", "A shell's centre is the mean energy of the middle 80% of its filled states, over all its element's atoms, and its marks are the means around their 10% and 90% points. Its count includes its share of the bonds, so a formally empty shell has one too.", "Energies are from the Fermi level, and states are counted down to −12 eV, or −17 for Y 4d and Si 3p. A shell may have gaps between its marks, so its centre is a mean and needn't be a level. Weight in a distant band can pull a mark far out, and the centre too.", "Densities of states are of both spins, and are converged to about 5%, except beside narrow peaks and in dips. Those at the Fermi level are averaged over about 0.1 eV, so beside a steep edge they take in its tail.", "The rest of the states lies in shells that aren't named, such as most elements' outer s, or in no orbital, as between the atoms. Most metals' empty p shells aren't projected on, so their neighbours' counts and shares take in part of that weight.", "The d shell of Y is wide enough to take in part of the neighbours' states, so its weight in the filled states and at the Fermi level can be too high.", "The remaining notes are on the crystal's structure and ground state.", "r²SCAN puts the magnetic metals Cr, Fe and Co too low in energy beside many of their compounds, so one that has been made can seem unstable, most of all where that element is among its competing phases."], "values": {"filled_shells": {"Y 4d": {"electrons_per_atom": 2.4, "centre_eV": -4.1, "lower_mark_eV": -9.6, "upper_mark_eV": -1.5}, "Co 3d": {"electrons_per_atom": 8.0, "centre_eV": -2.69, "lower_mark_eV": -4.7, "upper_mark_eV": -1.5}, "Si 3p": {"electrons_per_atom": 2.7, "centre_eV": -5.16, "lower_mark_eV": -10.5, "upper_mark_eV": -1.8}}, "states_at_the_fermi_level_per_eV_per_atom": 0.17, "mean_states_per_eV_per_atom_in_ranges_from_the_fermi_level": {"−1.5 to 0 eV": 0.27, "−0.3 to 0 eV": 0.078, "0 to 0.3 eV": 0.28, "0 to 1.5 eV": 0.4}, "shares_at_the_fermi_level_percent": {"Co 3d": 43, "Si 3p": 34, "Y 4d": 5, "the rest": 18}, "states_at_the_fermi_level_per_eV_per_atom_of_its_element": {"Y 4d": 0.092, "Co 3d": 0.26, "Si 3p": 0.088}}, "structure": {"cell": {"a": 7.295, "c": 18.954}, "sites": [["Y", "6b", 0, 0, 0], ["Co", "18e", 0.3199, 0, 0.25], ["Si", "6a", 0, 0, 0.25], ["Si", "36f", 0.0116, 0.2083, 0.1372]], "relaxed_in": "r²SCAN", "starting_structure": "a guess, made by putting other elements into a known structure and scaling its cell"}, "ground_state": {"method": "r²SCAN", "program": "our DFT code", "energy_above_hull_meV_per_atom": 56, "magnetic_order": "none"}, "notes_on_the_results": {"notes": ["Within 1.5 eV of the Fermi level the density of states, per eV and atom and averaged over about 0.1 eV, is highest (0.77) at the lower end of that range. Within 1.5 eV of the Fermi level it is lowest (0.055) at −0.25 eV."]}, "run_times": {"this_property": ["Our DFT code, r²SCAN single point with density of states (22 atoms, 6×6×6 k-mesh, 11×11×11 k-mesh for the density of states): 28 s on 16 vCPUs (AMD EPYC)."]}}